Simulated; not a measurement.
{"formula": "Y3Ru2Ge2", "space_group": "Pbcm", "property": "plasma frequency and Fermi velocity", "method": {"name": "r²SCAN", "program": "The DFT code and BoltzTraP2 26.3.1", "known_error": "In our tests on 28 metals, its plasma frequencies missed the measured ones by 13% in the median and were mostly too high, most of all in the magnets Fe and FeSn, at 1.7 and 2.6 times the measured."}, "notes": ["BoltzTraP2 interpolated the bands from 3112 irreducible k-points. The sums over the Fermi surface are at 300 K, without spin–orbit coupling. The plasma frequency is Drude's, unscreened. All electrons are taken to have one mean free path λ, which isn't calculated. Correlations that make electrons heavier are left out."], "structure": {"cell": {"a": 5.545, "b": 7.695, "c": 13.554}, "sites": [["Y", "4d", 0.1266, 0.2329, 0.25], ["Y", "8e", 0.3495, 0.5971, 0.0994], ["Ru", "8e", 0.1474, 0.5321, 0.5906], ["Ge", "4c", 0.1231, 0.25, 0], ["Ge", "4d", 0.37, 0.8863, 0.25]], "relaxed_in": "r²SCAN", "starting_structure": "a calculated one from the Alexandria database"}, "values": {"plasma_frequency_eV": 1.89, "rms_fermi_velocity_1e5_m_per_s": 2.7, "resistivity_times_mean_free_path_1e-16_ohm_m2": 41.8, "lowest_plasma_frequency_eV": 1.13, "highest_plasma_frequency_eV": 2.7, "resistivity_times_mean_free_path_along_best_axis_1e-16_ohm_m2": 22.9, "resistivity_times_mean_free_path_along_worst_axis_1e-16_ohm_m2": 91.7}, "ground_state": {"method": "r²SCAN", "program": "dft", "energy_above_hull_meV_per_atom": 12, "magnetic_order": "none"}, "notes_on_the_results": {"notes": ["The plasma frequency is 2.70 eV along b, 1.46 along c and 1.13 along a, with a root mean square of 1.89. On their own k-mesh, these sums have 0.39 states per eV and atom at the Fermi level.", "The resistivity times λ is 22.9 × 10⁻¹⁶ Ω m² along b, 58.0 along c and 91.7 along a, with a harmonic mean of 41.8."]}, "run_times": {"this_property": ["r²SCAN single point with band energies, 16 runs (28 atoms, 105 k-points): from 48 s (bands at 32 k-points) to 6.1 min (bands at 320 k-points) on 16 vCPUs (Intel Xeon), summing to 53 min.", "BoltzTraP2, band interpolation and Boltzmann transport, 6 runs (28 atoms, 11 bands): from 2 s (177 irreducible k-points) to 70 s (3,112 irreducible k-points) on 4 vCPUs (AMD EPYC), summing to 92 s.", "Together these used 14 vCPU-hours."]}}